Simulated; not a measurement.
{"formula": "CsVBr3", "space_group": "P6_3/mmc", "property": "dielectric response", "method": {"name": "r²SCAN+U+rVV10 (U = 1 eV on V) finite displacements for the vibrations and the Born charges, by forces and Berry phases, and HSE06 perturbation theory for the electronic permittivity, at 0 K, in its magnetic order and averaged over that order's domains", "program": "dft", "known_error": "In our tests of this method on magnetic insulators in which HSE06 gave a value, most of them with a U, the electronic permittivity was typically 5% from the measured one (12 crystals, whose mean errors reached 10%), and the static one typically 7% (15, many measured at room temperature, whose mean errors reached 21%)."}, "notes": ["The indices and the reflectance, at normal incidence, hold well below the gap and above the vibrations, and the polarisability is by Clausius and Mossotti's relation. A single permittivity is a mean over directions, and the single index and the reflectance follow from the mean electronic permittivity. The principal indices are listed lowest first, and the birefringence is their spread.", "Tensors have x along a and y in the plane of a and b, and a Born tensor is that of the atom at its site's listed position, with a row for each direction of the field.", "The listed frequencies are harmonic, at Γ and transverse, with each degenerate set given once. Stability away from Γ wasn't calculated.", "The remaining notes are on the crystal's structure and ground state.", "In our tests on five chlorides and bromides, the gap in r²SCAN with a U was up to 1.5 eV too narrow.", "r²SCAN+U+rVV10 can choose the wrong magnetic order, or give one to a crystal that really has none."], "caution": "Some of these results are doubtful; see the notes after them.", "structure": {"cell": {"a": 7.534, "c": 6.305}, "sites": [["Cs", "2c", "1/3", "2/3", 0.25], ["V", "2a", 0, 0, 0], ["Br", "6h", 0.8374, 0.6748, 0.25]], "relaxed_in": "r²SCAN+U+rVV10 (U = 1 eV on V)", "starting_structure": "a measured one from the Crystallography Open Database"}, "values": {"static_permittivity": 5.99, "electronic_permittivity": 3.3, "ionic_permittivity": 2.69, "refractive_index": 1.82, "principal_refractive_indices": [1.785, 1.785, 1.875], "birefringence": 0.09, "reflectance_below_the_gap": 0.084, "electronic_polarisability_Å3_per_formula_unit": 16.0, "static_permittivity_tensor": [[5.55, 0, 0], [0, 5.55, 0], [0, 0, 6.86]], "electronic_permittivity_tensor": [[3.19, 0, 0], [0, 3.19, 0], [0, 0, 3.52]], "born_charges_e": [{"site": "Cs", "mean": 1.4, "tensor": [[1.45, 0, 0], [0, 1.45, 0], [0, 0, 1.3]]}, {"site": "V", "mean": 1.57, "tensor": [[1.31, 0, 0], [0, 1.31, 0], [0, 0, 2.08]]}, {"site": "Br", "mean": -0.99, "tensor": [[-0.62, 0, 0], [0, -1.22, 0], [0, 0, -1.13]]}], "infrared_active_frequencies_cm-1": [48, 60, 104, 210, 244], "permittivity_that_each_adds": [0.81, 1.32, 0.04, 0.31, 0.21], "other_optical_frequencies_cm-1": [43, 45, 48, 82, 92, 98, 104, 122, 136, 139, 166, 205, 252], "highest_polar_longitudinal_frequency_cm-1": 256}, "ground_state": {"method": "r²SCAN+U+rVV10", "program": "dft", "energy_above_hull_meV_per_atom": 0, "magnetic_order": "antiferromagnetic"}, "notes_on_the_results": {"notes": ["Those differ slightly, which adds to the error of any difference between the runs, and can by itself fail a check.", "Perturbation theory here doesn't take r²SCAN with spin, so the electronic permittivity is HSE06's, on the same structure. The field's k-mesh was a little too coarse. So HSE06's response is corrected by half of the change that PBEsol+U shows from that mesh to a converged one, since HSE06's electronic permittivity changed by about that share in our tests. Uncorrected, the mean electronic permittivity is 3.25.", "Of the 2.69 that the ions add to the mean permittivity, 1.32 comes from the vibration at 60 cm⁻¹ (kinetic energy 66% Cs and 27% Br), 0.81 from that at 48 cm⁻¹ (69% Cs and 25% Br) and 0.31 from that at 210 cm⁻¹ (82% V and 18% Br). The polar vibrations' mean frequency, weighted by what each adds and taken over inverse squares, is 61 cm⁻¹.", "The lowest optical vibration's kinetic energy is 100% Cs, and the highest one's 82% V and 18% Br.", "The structure's symmetry forbids piezoelectricity.", "For comparison, the crystal was relaxed again and calculated wholly in PBEsol, with a U of 2.4 eV on V, without dispersion forces. Its volume there is 0.4% smaller. Its gap on the k-mesh is then 2.81 eV. That gives a mean electronic permittivity of 3.59 and a static one of 7.76, with the lowest vibration at 34 cm⁻¹. That relaxation, and any run in PBEsol with phonons or Berry phases, count in this record's times, but not in its values."]}, "run_times": {"this_property": ["r²SCAN+U+rVV10 finite-difference Γ-point phonons with their ground state (20 atoms, 18 k-points, spin-polarised): 2.2 min on 16 vCPUs (AMD EPYC).", "r²SCAN+U+rVV10 single point with Berry-phase polarisation, 13 runs (20 atoms, 24 k-points, spin-polarised): 9 to 26 s each on 16 vCPUs (AMD EPYC), summing to 4.2 min.", "HSE06 single point (20 atoms, 4 k-points, spin-polarised): 21 s on 16 vCPUs (AMD EPYC).", "HSE06 DFPT permittivity and Born charges with their ground state (20 atoms, 4 k-points, spin-polarised): 12 min on 32 vCPUs (AMD EPYC).", "PBEsol+U single point (20 atoms, 18 k-points, spin-polarised): 16 s on 4 vCPUs (AMD EPYC).", "PBEsol+U single point, 2 runs (20 atoms, 64 k-points, spin-polarised): 13 to 15 s each on 16 vCPUs (AMD EPYC).", "PBEsol+U single point with band energies, 4 runs (20 atoms, 64 k-points, spin-polarised): from 19 s (bands at 35 k-points) to 29 s (bands at 48 k-points) on 16 vCPUs (AMD EPYC), summing to 1.7 min.", "PBEsol+U DFPT permittivity and Born charges with their ground state (20 atoms, 4 k-points, spin-polarised): 40 s on 16 vCPUs (AMD EPYC).", "PBEsol+U DFPT permittivity and Born charges with their ground state (20 atoms, 24 k-points, further k-points of its own for the field's response, spin-polarised): 39 s on 16 vCPUs (AMD EPYC).", "PBEsol+U relaxation (20 atoms, 18 k-points, spin-polarised, 4 steps): 11 s on 16 vCPUs (AMD EPYC).", "PBEsol+U DFPT Γ-point phonons, permittivity and Born charges with their ground state (20 atoms, 24 k-points, further k-points of its own for the field's response, spin-polarised): 1.9 min on 16 vCPUs (AMD EPYC).", "Together these used 9.6 vCPU-hours."]}}